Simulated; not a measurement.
{"material": "amorphous Si₇₅Ti₂₅ oxide", "nominal_atomic_percent": {"O": 66.67, "Si": 25.0, "Ti": 8.33}, "how_its_cells_were_made": "The learned potential PET-MAD-S 1.6 cooled 6 melts of about 100 atoms (starting temperature 3900 to 4300 K) at 85 to 95 K/ps, with its pressure corrected to DFT's, to 45% of their starting temperature, and then to 300 K in a few ps. VASP, in r²SCAN+rVV10 without spin, then relaxed each glass's atoms and volume at 0 K. Springs kept the hot anions from pairing. So fast a quench leaves more disorder than a real glass has, and the composition may really crystallise or unmix.", "cell": "Number 4 of 6. One cell's values scatter about the glass's.", "atoms_in_the_cell": {"O": 66, "Si": 25, "Ti": 8}, "structure": {"method": "A learned potential's quench, last relaxed in r²SCAN+rVV10 by our DFT code.", "cubic_cell_side_angstrom": 11.323, "positions_angstrom": {"O": [[3.97, 9.22, 10.1], [6.83, 6.68, 7.25], [10.97, 6.04, 2.33], [8.55, 6.46, 1.4], [6.83, 4.09, 0.31], [5.23, 5.74, 10.13], [4.01, 5.51, 2.89], [4.32, 8.06, 3.26], [11.03, 6.99, 9.39], [8.81, 8.41, 9.22], [2.21, 3.97, 6.18], [6.75, 4.18, 8.93], [9.93, 4.32, 0.62], [9.01, 6.14, 5.17], [7.29, 1.55, 4.34], [0.05, 3.04, 7.32], [8.82, 9.29, 0.51], [3.8, 7.16, 0.81], [4.77, 8.43, 5.86], [4.68, 0.35, 10.12], [4.31, 3.55, 4.7], [1.29, 5.1, 8.37], [9.0, 2.76, 8.44], [3.54, 3.04, 2.21], [10.13, 7.54, 6.98], [6.42, 8.49, 1.43], [0.53, 0.15, 9.87], [1.79, 1.03, 3.28], [0.87, 5.2, 10.97], [10.02, 0.21, 2.53], [8.38, 8.5, 3.57], [3.97, 2.14, 6.95], [6.87, 1.69, 9.62], [8.11, 2.27, 1.85], [6.9, 2.25, 6.99], [11.08, 8.73, 2.4], [5.84, 1.69, 0.78], [11.31, 5.32, 6.1], [4.78, 3.08, 10.25], [8.68, 10.7, 4.45], [0.81, 3.32, 1.57], [2.32, 7.01, 9.78], [1.87, 0.76, 6.28], [0.31, 10.34, 4.59], [7.42, 4.05, 5.25], [6.88, 6.14, 3.66], [0.21, 2.72, 10.39], [4.73, 7.39, 8.41], [2.18, 1.85, 8.8], [6.08, 9.79, 4.09], [7.27, 10.97, 1.94], [10.45, 0.65, 7.64], [5.76, 9.89, 8.25], [3.43, 10.98, 8.02], [3.41, 10.23, 4.46], [7.48, 9.03, 6.16], [8.93, 4.54, 3.11], [11.27, 7.41, 4.58], [6.95, 10.04, 10.62], [4.58, 4.72, 7.05], [9.3, 10.93, 9.72], [5.96, 3.64, 2.69], [2.2, 1.38, 0.16], [9.29, 2.26, 5.88], [1.93, 7.17, 2.75], [11.06, 9.48, 8.41]], "Si": [[4.61, 9.15, 4.41], [8.51, 9.63, 10.24], [3.5, 6.97, 2.39], [0.35, 7.34, 2.99], [10.44, 6.61, 5.71], [7.59, 9.52, 4.65], [7.39, 2.68, 8.47], [10.69, 10.98, 8.89], [7.26, 9.76, 0.9], [1.02, 6.07, 9.62], [5.51, 1.62, 10.53], [7.69, 2.48, 5.57], [4.45, 3.98, 3.16], [10.26, 8.08, 8.48], [2.86, 1.09, 7.53], [0.12, 3.88, 0.21], [0.89, 4.36, 7.0], [10.04, 2.18, 7.32], [9.61, 5.31, 1.85], [1.31, 1.54, 10.14], [8.04, 5.19, 4.32], [4.5, 10.41, 9.12], [3.79, 3.59, 6.22], [5.86, 4.29, 10.36], [6.7, 2.91, 1.45]], "Ti": [[6.02, 8.43, 7.16], [3.95, 7.43, 10.3], [10.28, 10.03, 3.45], [5.58, 5.81, 8.09], [2.09, 2.09, 1.84], [8.29, 0.8, 2.92], [7.43, 7.37, 2.45], [1.89, 11.23, 4.68]]}}, "density": {"method": "The volume that VASP's r²SCAN+rVV10 gave after the learned potential's quench.", "known_error": "It was 4% from the measured density (root mean square) in 45 oxide glasses and dense films.", "g_per_cm3": 2.45}, "thermal_conductivity": {"method": "Calculated by the harmonic theory of Allen and Feldman, in r²SCAN+rVV10 without spin, by our plane-wave PAW DFT code. That relaxed the cell's atoms again at its volume, to 0.003 eV/Å, and found its force constants by perturbation theory, at 500 eV and Γ. They were interpolated to 4×4×4 wavevectors, with the long-ranged forces of the Born charges. A mode's diffusivity sums its couplings to the others by the heat flux, and we gave that sum's delta function a Gaussian's standard deviation of 1.4 meV, which is four spacings of the lower half of the modes. The modes have Bose–Einstein statistics, and the structure is frozen at every temperature. Anharmonicity, the long free paths of sound waves, any electrons' heat and a film's interfaces are left out.", "known_error": "It usually reads low, and it failed its check on films. For about 55 bulk oxide glasses at room temperature, it gave a median 0.8 of the measured value, and 0.65 to 1.1 for eight in ten. About a quarter of those were measured as diffusivities, which we multiplied by our own heat capacities. For 19 oxide and nitride films the median was 0.8 too, but that range was 0.5 to 1.6, and it predicted the changes between one laboratory's films no better than assuming none. In–Zn and In–Ga–Zn oxides read 0.45 to 0.75, and no oxide of Hf or Zr could be checked. Other temperatures are nearly unchecked, and the cold values can be much lower still, as Si₃N₄'s was at 100 K.", "at_300_k_w_per_m_k": 0.88, "along_x_y_and_z_at_300_k_w_per_m_k": [0.672, 0.997, 0.97], "by_temperature_w_per_m_k": {"100 K": 0.48, "150 K": 0.637, "200 K": 0.744, "250 K": 0.821, "300 K": 0.88, "400 K": 0.961, "500 K": 1.01, "600 K": 1.05}}, "dielectric_response": {"method": "Perturbation theory in r²SCAN+rVV10 by our DFT code, on a shifted 2×2×2 mesh, with the ions' part from the harmonic modes at Γ. One soft mode can dominate that part in a cell.", "known_error": "These weren't themselves checked against measurements. In 356 oxide cells both constants were a median 2% above those of a method in VASP, whose static constant erred by about 25% against measured oxides. That one was 1.6 to 1.8 times too high for five of nine films with much La or Zr, and only 0.4 to 0.6 of the four highest measured constants, those of Nb₂O₅, SrTa₂O₆, LaLuO₃ and a bismuth borate.", "electronic_dielectric_constant": 2.57, "static_dielectric_constant": 5.19, "mean_born_charges_e": {"O": -1.78, "Si": 3.45, "Ti": 3.91}}, "run_times": ["r²SCAN+rVV10 relaxation, perturbation theory with a field and Allen–Feldman sums in our DFT code (99 atoms): 439 s on 16 vCPUs (AMD EPYC)."]}